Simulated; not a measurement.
{"formula": "Sc4Ni2Ir", "space_group": "R-3m", "property": "Bader charges", "method": {"name": "r²SCAN, with Bader's analysis of the density", "program": "our DFT code", "known_error": "In our tests on over 100 crystals, our DFT code's and VASP's mean charges of an element differed by 0.01 e in the median, and by about 0.3 e at most, in perchlorates, where our DFT code's match a calculation with all the electrons."}, "notes": ["Sites are numbered by element in the order of the structure's list, and are given only where an element's atoms differ by 0.05 e or more.", "A Bader charge is not an oxidation state: in a salt it's usually smaller, and in an alloy it also counts how the atoms share the space.", "Our own script averages the atoms' charges, and gives any maximum of the density on a bond between two like atoms of a non-metal or metalloid to those atoms.", "Electrons between the atoms, as in an electride, count as an atom's unless the density has a maximum there.", "The values leave out spin–orbit coupling."], "values": {"mean_charges_e": {"Sc": 1.46, "Ni": -1.81, "Ir": -2.22}, "charges_of_unlike_sites_e": {"Sc1": 1.41, "Sc2": 1.51}, "mean_basin_volumes_Å3": {"Sc": 11.9, "Ni": 25.4, "Ir": 26.1}}, "structure": {"cell": {"a": 4.456, "c": 21.768}, "sites": [["Sc", "6c", 0, 0, 0.1262], ["Sc", "6c", 0, 0, 0.3782], ["Ni", "6c", 0, 0, 0.2537], ["Ir", "3a", 0, 0, 0]], "relaxed_in": "r²SCAN", "starting_structure": "a calculated one from the Alexandria database"}, "ground_state": {"method": "r²SCAN", "program": "our DFT code", "energy_above_hull_meV_per_atom": 46, "magnetic_order": "none"}, "run_times": {"this_property": ["Our DFT code, r²SCAN single point with Bader charges (7 atoms, 864 k-points): 24 s on 4 vCPUs (Intel Xeon)."]}}